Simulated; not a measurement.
{"formula": "CdI2", "space_group": "R-3m", "property": "phonon spectrum", "method": {"name": "harmonic phonons by finite displacements in r²SCAN+rVV10", "program": "The DFT code for the forces and phonopy 4.13 for the interpolation, with our own scripts for the force constants and sums", "known_error": "In our tests of r²SCAN on insulators without moments, the highest optical frequency at Γ, without any longitudinal shift, was typically 1.3% from the measured one (91 crystals) and the entropy at 298 K 1.2% (62), with nine in ten within about 6 and 4%, but one soft polar mode was 30% too low."}, "notes": ["The force constants are from frozen waves at 4 distinct wavevectors, on a superlattice that is at least 8 Å across.", "The LO–TO splitting is from Born charges and ε∞ found by perturbation theory with r²SCAN.", "The sums over the modes are given whether or not the crystal survives to each temperature, and leave out anharmonicity and thermal expansion.", "An instability between the calculated wavevectors could be missed, as could a weak one to a uniform strain.", "The Debye temperature is that of a Debye spectrum with the same mean frequency, and can lie far from the usual one, which rests on the sound waves.", "The dispersion's lines are in the reciprocal axes of the conventional cell, and run from Γ up to the wave that doubles the primitive cell. A point with * is interpolated, which is least sure for the lowest branches, and can make a real mode imaginary. At ζ = 0 the longitudinal modes have their shift for that direction. On a superlattice under 10 Å across, a low mode with * can be off by half or more, as one was in our test of HfVGe. Here the interpolation may well make the lowest modes too soft.", "Wavevectors q are in the reciprocal axes of the conventional cell.", "The values leave out spin–orbit coupling.", "The remaining notes are on the crystal's structure and ground state.", "The gap of a halide in r²SCAN+rVV10 is typically 25 to 35% too narrow, by our tests.", "With spin–orbit coupling a gap in r²SCAN+rVV10 is usually too narrow, so it needn't be nearer the real one than the gap without."], "caution": "Some of these results are doubtful; see the notes after them.", "values": {"has_imaginary_modes": null, "highest_frequency_cm-1": 150, "optical_frequencies_at_gamma_cm-1": [14, 14, 14, 14, 28, 28, 53, 53, 54, 54, 57, 57, 85, 85, 87, 87, 87, 87, 108, 108, 112, 136, 150, 150], "frequencies_at_zone_boundary_cm-1": {"q = (0, 0, 3/2)": [8, 8, 8, 8, 16, 16, 17, 17, 32, 52, 52, 56, 56, 56, 56, 86, 86, 86, 86, 87, 87, 106, 111, 111, 150, 150, 150], "q = (1/2, 0, 1/2)": [40, 41, 42, 43, 44, 44, 55, 56, 60, 69, 70, 71, 77, 80, 80, 97, 99, 99, 108, 108, 109, 111, 111, 112, 133, 135, 135], "q = (0, 1/2, 1)": [41, 41, 42, 43, 43, 45, 54, 59, 59, 69, 69, 71, 78, 79, 81, 98, 98, 99, 108, 109, 109, 111, 111, 112, 133, 134, 136]}, "dispersion_cm-1": {"(ζ, 0, 0)": {"ζ = 0": [0, 0, 0, 14, 14, 14, 14, 28, 28, 53, 53, 54, 54, 57, 57, 85, 87, 87, 87, 87, 108, 108, 112, 131, 135, 150, 150], "ζ = 3/4*": [19, 20, 26, 29, 30, 33, 55, 56, 57, 58, 59, 59, 83, 83, 88, 91, 92, 93, 103, 104, 105, 115, 116, 120, 125, 133, 134], "ζ = 3/2": [41, 41, 42, 43, 43, 45, 54, 59, 59, 69, 69, 71, 78, 79, 81, 98, 98, 99, 108, 109, 109, 111, 111, 112, 133, 134, 136]}, "(ζ, ζ, 0)": {"ζ = 0": [0, 0, 0, 14, 14, 14, 14, 28, 28, 53, 53, 54, 54, 57, 57, 85, 87, 87, 87, 87, 108, 108, 112, 131, 135, 150, 150], "ζ = 1/3*": [22, 23, 24, 62, 62, 63, 63, 64, 64, 80, 80, 81, 81, 83, 83, 97, 98, 99, 102, 102, 103, 120, 120, 120, 120, 121, 121], "ζ = 1/2": [41, 41, 42, 43, 43, 45, 54, 59, 59, 69, 69, 71, 78, 79, 81, 98, 98, 99, 108, 109, 109, 111, 111, 112, 133, 134, 136]}, "(0, 0, ζ)": {"ζ = 0": [0, 0, 0, 14, 14, 14, 14, 28, 28, 53, 53, 54, 54, 57, 57, 85, 85, 87, 87, 87, 87, 108, 108, 112, 150, 150, 150], "ζ = 3/4*": [4, 4, 8, 11, 11, 16, 16, 22, 31, 52, 52, 55, 55, 57, 57, 86, 86, 87, 87, 87, 87, 107, 109, 112, 150, 150, 150], "ζ = 3/2": [8, 8, 8, 8, 16, 16, 17, 17, 32, 52, 52, 56, 56, 56, 56, 86, 86, 86, 86, 87, 87, 106, 111, 111, 150, 150, 150]}}, "density_of_states": {"bin_width_cm-1": 10, "percent_of_modes": [0, 2, 8, 5, 5, 8, 13, 9, 5, 6, 17, 9, 6, 6, 1, 0]}, "mean_frequency_cm-1": 80, "mean_frequency_by_element_cm-1": {"Cd": 83, "I": 78}, "debye_temperature_of_the_mean_frequency_K": 153, "widest_gap_cm-1": 0, "zero_point_energy_meV_per_atom": 14.8, "vibrational_free_energy_meV_per_atom": {"50 K": 12, "100 K": 2, "200 K": -34, "298 K": -83, "600 K": -276, "1000 K": -592}, "vibrational_entropy_J_per_K_mol_atoms": {"50 K": 12.6, "100 K": 26.2, "200 K": 42.3, "298 K": 52.1, "600 K": 69.4, "1000 K": 82.1}, "isochoric_heat_capacity_J_per_K_mol_atoms": {"50 K": 16.2, "100 K": 22.1, "200 K": 24.2, "298 K": 24.6, "600 K": 24.9, "1000 K": 24.9}, "isochoric_specific_heat_at_298_K_J_per_g_K": 0.201, "mean_on_site_force_constant_N_per_m": {"Cd": 55, "I": 53}, "rms_displacement_along_one_axis_at_298_K_Å": null, "rms_displacement_along_one_axis_at_0_K_Å": null, "rms_displacement_by_axis_at_298_K_Å": null}, "measured": ["Measured on CdI2 (CdI2 type, P-3m1): Debye temperature 123.7 K (298 K, from elastic constants, Hill average of single-crystal elastic constants, Brillouin scattering).", "Measured on CdI2 (α, hexagonal): heat capacity 80 J/(mol K), or 26.7 J/(K·mol of atoms).", "Measured on CdI2 (α (C6), P-3m1): heat capacity 77.53 J/(mol K), or 25.84 J/(K·mol of atoms) (298 K).", "Measured on CdI2 (α, hexagonal): heat capacity 80 J/(mol K).", "Measured on CdI2 (phase not stated): standard entropy 161.08 J/(mol K) (298.15 K).", "Measured on CdI2 (hexagonal): standard entropy 161.1 J/(mol K) (298 K).", "Measured on CdI2 (phase not stated): standard entropy 158.4 J/(mol K), or 52.8 J/(K·mol of atoms) (298 K)."], "structure": {"cell": {"a": 4.246, "c": 62.05}, "sites": [["Cd", "3a", 0, 0, 0], ["Cd", "6c", 0, 0, 0.4444], ["I", "6c", 0, 0, 0.1388], ["I", "6c", 0, 0, 0.2499], ["I", "6c", 0, 0, 0.3611]], "relaxed_in": "r²SCAN+rVV10", "starting_structure": "a calculated one from the Materials Project"}, "ground_state": {"method": "r²SCAN+rVV10", "program": "dft", "energy_above_hull_meV_per_atom": 0, "magnetic_order": "none"}, "notes_on_the_results": {"notes": ["No mode is imaginary at the wavevectors that were calculated. Between them the interpolation dips to 7i cm⁻¹ in a few modes, which is probably its own error. Calculated directly at q = (1/8, 0, 1/8), where it gave 6i, the lowest mode is 12 cm⁻¹.", "The optical frequencies at Γ are without the shift of the longitudinal modes, which takes none above the highest.", "The zone's boundary is listed only where a wave doubles the cell. The softest mode there has 68% of its kinetic energy on I and 32% on Cd, and moves the atoms mostly perpendicular to c.", "The spectrum has no gap wider than 6 cm⁻¹.", "The displacements are unsettled and may be far off, and the sums at 50 to 200 K are less sure than the rest, since they rest on the longest waves, which the interpolation makes too soft.", "A mode at Γ or on the zone's boundary is too soft, beside the calculation's noise, to be sure of its frequency or that it's real."]}, "run_times": {"this_property": ["r²SCAN+rVV10 single point, 2 runs (9 atoms): 23 s (128 k-points) and 43 s (160 k-points) on 4 vCPUs (Intel Xeon).", "r²SCAN+rVV10 single point, 44 runs: from 13 s (9 atoms, 128 k-points) to 8.0 min (72 atoms, 20 k-points) on 16 vCPUs, summing to 64 min.", "r²SCAN DFPT permittivity and Born charges with their ground state (9 atoms, 49 k-points, further k-points of its own for the field's response): 43 s on 16 vCPUs (Intel Xeon).", "phonopy, phonon spectrum and thermal properties from given force constants (9 atoms): 2 s on 4 vCPUs (Intel Xeon).", "phonopy, phonon density of states from given force constants (9 atoms): 2 s on 4 vCPUs (Intel Xeon).", "phonopy, phonon dispersion from given force constants (9 atoms): 2 s on 4 vCPUs (Intel Xeon).", "Together these used 17 vCPU-hours."]}}